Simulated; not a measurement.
{"formula": "LiFeP3O9", "space_group": "P2_12_12_1", "property": "band gap", "method": {"name": "HSE06, without phonons or spin–orbit coupling", "program": "dft", "known_error": "In our tests on 44 magnetic insulators of 3d metals, HSE06 missed the measured gap, mostly an edge of absorption, by 0.7 eV on average, and was usually too wide."}, "notes": ["Excitations within a partly filled d shell can absorb light far below this gap.", "The remaining notes are on the crystal's structure and ground state.", "r²SCAN+U can choose the wrong magnetic order, or give one to a crystal that really has none."], "caution": "The crystal's structure or ground state is in some doubt; see the notes after the results.", "structure": {"cell": {"a": 8.352, "b": 8.65, "c": 8.751}, "sites": [["Li", "4a", 0.1542, 0.1239, 0.1151], ["Fe", "4a", 0.1266, 0.8562, 0.3404], ["P", "4a", 0.0308, 0.3214, 0.8165], ["P", "4a", 0.1856, 0.4773, 0.3126], ["P", "4a", 0.2009, 0.8086, 0.9373], ["O", "4a", 0.0378, 0.7725, 0.8459], ["O", "4a", 0.088, 0.6086, 0.3706], ["O", "4a", 0.102, 0.8749, 0.5835], ["O", "4a", 0.1194, 0.3836, 0.1829], ["O", "4a", 0.1352, 0.1946, 0.8769], ["O", "4a", 0.1409, 0.4638, 0.7641], ["O", "4a", 0.1589, 0.8641, 0.0927], ["O", "4a", 0.1912, 0.0952, 0.3403], ["O", "4a", 0.2276, 0.3631, 0.4513]], "relaxed_in": "r²SCAN+U (U = 2.5 eV on Fe)", "starting_structure": "a calculated one from the Materials Project"}, "values": {"band_gap_eV": 4.2, "gap_type": "direct", "valence_top_at": "Γ", "conduction_bottom_at": "Γ", "least_direct_gap_eV": 4.2, "sizes_of_the_largest_moments_within_atomic_spheres_μB": {"Fe": 3.48}}, "ground_state": {"method": "r²SCAN+U", "program": "dft", "energy_above_hull_meV_per_atom": 0, "band_gap_eV": 3.5, "magnetic_order": "ferromagnetic", "kind_of_order_is_decided_in_this_method": false}, "notes_on_the_results": {"notes": ["Both edges belong to the minority spin.", "The remaining notes are on the crystal's structure and ground state.", "The magnetic order is undecided, since the lowest states are too close to rank with confidence.", "The gap depends on the order: in r²SCAN+U and on the same k-points, another state, with opposed spins and no net moment, has a gap that is 0.07 eV wider."]}, "run_times": {"this_property": ["HSE06 single point with band energies (56 atoms, 3×3×3 k-mesh, bands at 7 k-points, spin-polarised): 3.2 min on 32 vCPUs (AMD EPYC)."]}}